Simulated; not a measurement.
{"formula": "Tm2Cu(SO4)2(TeO3)2", "space_group": "P-1", "property": "refractive index and optical absorption", "method": {"name": "r²SCAN by independent particles, moved to HSE06's gap, without excitons, local fields, phonons or spin–orbit coupling", "program": "our DFT code", "known_error": "We have no test on magnets or with 4f electrons held in the core, and in our tests on 54 other crystals with direct gaps over 1.2 eV, it missed the refractive index measured below the gap by 3% on average."}, "notes": ["The onsets share the error of HSE06's gap. In our tests on nine magnetic oxides of copper, HSE06's gap was always wider than the measured one, by 1.4 eV on average.", "The remaining notes are on the crystal's structure and ground state.", "Tm is calculated as trivalent, with its 4f electrons held in the core, so their moment and levels are left out. Its PAW file is pslibrary's, regenerated with an added f projector that was set by agreement with VASP.", "Tm's empty 4f level may really lie below the conduction band, and narrow the gap.", "The ground state's values with spin–orbit coupling are our DFT code's without it, plus the changes that VASP finds in r²SCAN, since our DFT code can't add it with our PAW files that hold 4f electrons in the core.", "r²SCAN can choose the wrong magnetic order, or give one to a crystal that really has none."], "caution": "Some of these results are doubtful; see the notes after them.", "values": {"refractive_index_at_long_wavelengths": 1.78, "electronic_permittivity": 3.16, "refractive_index_at_589_nm": 1.8, "refractive_index_at_589_nm_by_polarisation": {"at 34° from c": 1.74, "at 55° from b": 1.81, "at 6° from a": 1.83}, "birefringence_at_long_wavelengths": 0.086, "birefringence_at_589_nm": 0.095, "abbe_number": 57, "onset_of_direct_absorption_at_1_per_μm_eV": 4.71, "onset_above_band_gap_eV": 0.38, "onset_of_direct_absorption_at_10_per_μm_eV": 6.58, "direct_absorption_at_589_nm_per_μm": 0, "efficiency_of_an_ideal_solar_cell_0.5_μm_thick_by_direct_absorption_percent": 0.0}, "structure": {"cell": {"a": 5.127, "b": 7.77, "c": 8.042, "alpha": 62.46, "beta": 74, "gamma": 85.08}, "sites": [["Tm", "2i", 0.0657, 0.251, 0.5212], ["Cu", "1a", 0, 0, 0], ["Te", "2i", 0.4934, 0.7253, 0.1554], ["S", "2i", 0.2586, 0.7471, 0.7483], ["O", "2i", 0.1441, 0.7423, 0.9379], ["O", "2i", 0.1476, 0.585, 0.7354], ["O", "2i", 0.1763, 0.9237, 0.5915], ["O", "2i", 0.2491, 0.5575, 0.3911], ["O", "2i", 0.2513, 0.9273, 0.16], ["O", "2i", 0.2708, 0.1879, 0.7518], ["O", "2i", 0.4433, 0.2607, 0.2898]], "relaxed_in": "r²SCAN", "starting_structure": "a measured one from the Crystallography Open Database"}, "ground_state": {"method": "r²SCAN", "program": "our DFT code", "energy_above_hull_meV_per_atom": 0, "magnetic_order_without_4f_moments": "antiferromagnetic"}, "notes_on_the_results": {"notes": ["Every transition is moved up by 2.71 eV, which makes the least direct gap 4.36 eV, as in HSE06. The band gap in HSE06 is 4.33 eV, and without phonons nothing is absorbed between the two.", "The transition across r²SCAN's least direct gap is forbidden or nearly so: its Kane energy 2|p|²/m is under 0.01 eV. No transition at that point up to 3.0 eV higher has a mean Kane energy of 1 eV.", "Direct absorption that is under 1 per μm, but can still matter in a thick piece, begins at the least direct gap of 4.36 eV.", "Some polarisation reaches 1 per μm at 4.70 eV, but from 4.83 to 5.47 eV none does, and only at 6.60 eV do they all. The first polarisation lies at 5° from a and the last at 20° from b, 84° apart. In between, the strongest absorption falls back to 0.00 per μm, at 5.11 eV.", "Up to 11 eV, the mean ε₂, smoothed, has peaks of 0.18 at 4.8 eV, 0.75 at 6.7 eV and 3.1 at 8.6 eV.", "The shift exceeds the gap that it corrects, so the strength of the absorption near the edge is uncertain. Where that absorption is strong, the index is uncertain too, even at long wavelengths. In a magnet one shift for all transitions is crude, and those within an ion's own shell, which colour many such crystals, are missing. If p, d or f levels of Te form a band edge, spin–orbit coupling mixes them, which can brighten a weak or forbidden transition, though not one that parity forbids, and can shrink the spread between polarisations. The 4f electrons of Tm are held in the core, so every transition from or to them is missing, and the real crystal can absorb light below these onsets.", "A weaker band lies below the main absorption, and the onset at 1 per μm may be either's.", "The remaining notes are on the crystal's structure and ground state.", "Without a U, the gap in r²SCAN of a compound with moments on an open d shell can be several times too narrow."]}, "run_times": {"this_property": ["Our DFT code, HSE06 single point with band energies (42 atoms, 18 k-points, bands at 7 k-points, spin-polarised): 15 min on 32 vCPUs (AMD EPYC).", "Our DFT code, r²SCAN single point with independent-particle optics, 2 runs (42 atoms, 96 k-points, spin-polarised): 1.9 min (1 k-point for the optics, 79 empty bands) and 76 min (140 empty bands) on 16 vCPUs (AMD EPYC).", "Together these used 29 vCPU-hours."]}}